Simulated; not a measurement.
{"formula": "Sc5Pd4Si6", "space_group": "Immm", "property": "plasma frequency and Fermi velocity", "method": {"name": "r²SCAN", "program": "The DFT code and BoltzTraP2 26.3.1", "known_error": "In our tests on 28 metals, its plasma frequencies missed the measured ones by 13% in the median and were mostly too high, most of all in the magnets Fe and FeSn, at 1.7 and 2.6 times the measured."}, "notes": ["BoltzTraP2 interpolated the bands from 967 irreducible k-points. The sums over the Fermi surface are at 300 K, without spin–orbit coupling. The plasma frequency is Drude's, unscreened. All electrons are taken to have one mean free path λ, which isn't calculated. Correlations that make electrons heavier are left out."], "values": {"plasma_frequency_eV": 2.19, "rms_fermi_velocity_1e5_m_per_s": 3.13, "resistivity_times_mean_free_path_1e-16_ohm_m2": 37.0, "lowest_plasma_frequency_eV": 1.56, "highest_plasma_frequency_eV": 2.89, "resistivity_times_mean_free_path_along_best_axis_1e-16_ohm_m2": 23.9, "resistivity_times_mean_free_path_along_worst_axis_1e-16_ohm_m2": 61.2}, "structure": {"cell": {"a": 3.983, "b": 9.466, "c": 13.207}, "sites": [["Sc", "2a", 0, 0, 0], ["Sc", "4h", 0, 0.1714, 0.5], ["Sc", "4i", 0, 0, 0.2724], ["Pd", "8l", 0, 0.2674, 0.1687], ["Si", "4j", 0.5, 0, 0.4114], ["Si", "8l", 0, 0.3761, 0.3532]], "relaxed_in": "r²SCAN", "starting_structure": "a measured one from the Crystallography Open Database"}, "ground_state": {"method": "r²SCAN", "program": "dft", "energy_above_hull_meV_per_atom": 0, "magnetic_order": "none"}, "notes_on_the_results": {"notes": ["The plasma frequency is 2.89 eV along a, 1.90 along b and 1.56 along c, with a root mean square of 2.19.", "The resistivity times λ is 23.9 × 10⁻¹⁶ Ω m² along a, 43.6 along b and 61.2 along c, with a harmonic mean of 37.0."]}, "run_times": {"this_property": ["r²SCAN single point with band energies, 7 runs (15 atoms, 216 k-points): from 10 s (bands at 60 k-points) to 49 s (bands at 967 k-points) on 16 vCPUs (AMD EPYC), summing to 3.0 min.", "BoltzTraP2, band interpolation and Boltzmann transport, 4 runs (15 atoms, 7 bands): from 2 s (60 irreducible k-points) to 7 s (967 irreducible k-points) on 4 vCPUs, summing to 15 s.", "Together these used 49 vCPU-minutes."]}}